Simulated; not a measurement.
{"formula": "Cs2GeS4", "space_group": "C2/m", "property": "lattice thermal conductivity", "of": {"temperature_K": 600}, "method": {"name": "the phonons' Boltzmann equation with three-phonon, four-phonon and isotope scattering, and wave-like tunnelling between branches, on forces from r²SCAN+rVV10", "program": "The DFT code, phono3py 4.13 and FourPhonon 1.3, with our own scripts for the force constants", "known_error": "In our tests near 300 K, some in PBEsol, crystals that were too anharmonic for this method or had imaginary modes came out at 0.3 to 4 times the measured value."}, "notes": ["An element's sites are numbered in the order in which the structure lists them.", "Wavevectors q are in the reciprocal axes of the conventional cell.", "The remaining notes are on the crystal's structure and ground state.", "The gap in r²SCAN+rVV10 is typically 20 to 30% too narrow, by our tests."], "caution": "Some of these results are doubtful; see the notes after them.", "values": {"conductivity_W_per_m_K": null}, "structure": {"cell": {"a": 14.688, "b": 7.335, "c": 9.768, "beta": 122.42}, "sites": [["Cs", "4i", 0.0841, 0, 0.3493], ["Cs", "4i", 0.336, 0, 0.2122], ["Ge", "4i", 0.3427, 0, 0.7968], ["S", "4i", 0.1858, 0, 0.765], ["S", "4i", 0.3744, 0, 0.6067], ["S", "8j", 0.0795, 0.2559, 0.0306]], "relaxed_in": "r²SCAN+rVV10", "starting_structure": "a measured one from the Crystallography Open Database"}, "ground_state": {"method": "r²SCAN+rVV10", "program": "dft", "energy_above_hull_meV_per_atom": 0, "magnetic_order": "none"}, "notes_on_the_results": {"notes": ["The conductivity isn't settled, since in displacements as large as thermal motion's at 600 K the cubic forces are 30.4% of the harmonic ones, and we trust force constants of the lattice at rest only up to 30%. The fitted force constants give no imaginary phonon.", "Its phonons' widths are on average 10.4% of their frequencies, where we trust this perturbation theory only up to 8%. Without four-phonon scattering, whose calculated rates are unsure once they are so high, the mean width would be 6.3%. The solution itself came to 0.44 W/(m K), as a mean over directions. That and the figures below may be far off, and count as no values. In our tests, crystals that were too anharmonic mostly came out at 0.4 to 0.9 times their measured conductivities, but CuI at 4 times. The force constants were fitted to the forces in 100 randomly displaced supercells, with Born charges found by perturbation theory with r²SCAN.", "By direction, the solution came to 0.48 W/(m K) along a, 0.43 along b and 0.38 along c, and its principal values are 0.38, 0.43 and 0.50. The lowest lies 6° from c.", "The heat capacity is 1.28 MJ/(m³ K). In displacements as large as classical thermal motion's, the cubic forces are 30% of the harmonic ones. The strongest bonds set that figure, which says little of a loosely held atom. Over all the modes, most of which carry little heat, the phonons' widths are on average 10.4% of their frequencies, and would be 6.3% without four-phonon scattering. Four-phonon collisions make 16% of the scattering of those that carry the heat.", "Half of the heat is carried by phonons below 23 cm⁻¹, and nine tenths below 50, in a spectrum that reaches 487 and whose widest gap runs from 235 to 310. Half is carried by free paths of over 8.9 nm, in modes that hold 0.74% of the heat capacity. Half is carried by phonons that are faster than 1.6 km/s, and half by those that live longer than 4.8 ps. These medians follow whichever modes still carry the heat, so more scattering can raise them.", "By frequency, in steps of 10 cm⁻¹ from zero, the shares of the heat are 9, 28, 24, 21, 7, 2, 2, 1 and 1%, with 4% above 90. By branch, counted from the lowest at each wavevector, the first 6 carry 32, 27, 25, 3, 2 and 1%, and the other 36 together 10%.", "These are the 8 modes with the largest shares of the heat on this mesh of 630 wavevectors, each with its number of equivalent wavevectors, its frequency, speed and lifetime, and their joint share: branch 3 at q = (1/5, 1/9, −1/7), ×4, 20 cm⁻¹, 2.6 km/s, 11 ps, 2.4%; branch 3 at q = (1/5, 0, −1/7), ×2, 16 cm⁻¹, 2.9 km/s, 14 ps, 2.1%; branch 3 at q = (0, 1/9, 0), ×2, 16 cm⁻¹, 3.0 km/s, 12 ps, 2.1%; branch 2 at q = (0, 1/9, 0), ×2, 7 cm⁻¹, 1.4 km/s, 57 ps, 2.0%; branch 3 at q = (0, 1/9, 1/7), ×4, 21 cm⁻¹, 2.7 km/s, 8.7 ps, 1.9%; branch 3 at q = (1/5, 0, 0), ×2, 19 cm⁻¹, 3.4 km/s, 8.8 ps, 1.8%; branch 1 at q = (1/5, 0, −1/7), ×2, 7 cm⁻¹, 1.4 km/s, 55 ps, 1.8%; branch 3 at q = (1/5, 1/9, 0), ×4, 22 cm⁻¹, 2.9 km/s, 6.7 ps, 1.8%. The modes nearest Γ also stand for the longer waves that the mesh misses, so their shares, and those of the lowest frequencies, depend on the mesh. The four-phonon rates are sampled at random, so the lifetime and share of a mode that is scattered mostly that way can be far off.", "It would be 16% higher without four-phonon scattering, the same with one isotope of each element, and the same by relaxation times, which treat every collision as resisting the flow. Tunnelling between modes gives 32% of it, or 0.14 W/(m K), which is left out of the shares of the heat above. Our own correction for the longest sound waves, which phono3py's mesh samples poorly, gives 9% of the conductivity. In grains of 100 nm, whose walls scatter every phonon, it is 0.39 W/(m K), or 89% as much. That includes 0.14 W/(m K) of tunnelling, which was calculated again with the walls' scattering added to the modes' widths. Of the heat in those grains, tunnelling aside, half is carried below 26 cm⁻¹ and nine tenths below 56, and the lowest three branches carry 82%. With tunnelling, the conductivity within such a grain is 0.43 W/(m K) along a, 0.39 along b and 0.34 along c. Tunnelling isn't calculated again for the mean values without four-phonon scattering and with one isotope of each element, but is held at 0.14 W/(m K).", "By the fitted force constants, the lowest optical mode at Γ is 39 cm⁻¹, moving the atoms mostly along b, with 57% of its kinetic energy on Cs (34% on Cs1 and 23% on Cs2), 27% on S (10% on S3) and 16% on Ge; and the lowest mode of the waves that double the cell, at q = (0, 0, 1/2), is 19 cm⁻¹, moving the atoms mostly along b, with 56% of its kinetic energy on Cs (33% on Cs2 and 23% on Cs1), 28% on S (15% on S3) and 16% on Ge. Under 40 cm⁻¹ the fit can be off by tens of cm⁻¹, and can hide a weak instability. A mode can be low because its atoms are heavy, so these shares needn't show which atom is held most loosely.", "At 600 K its phonons are strongly damped. Heat then also shifts their frequencies, which is left out, and can change the value by a third or more.", "A separate calculation of its harmonic spectrum, by frozen waves, found no imaginary mode at its own wavevectors.", "The remaining notes are on the crystal's structure and ground state.", "Learned potentials relaxed some other structures of this formula and put them higher, and DFT didn't calculate them, so one may still be lower."]}, "run_times": {"this_property": ["Drawing of randomly displaced supercells: 2 s on 4 vCPUs (AMD EPYC).", "r²SCAN+rVV10 single point, 104 runs: from 5 s (42 atoms, 4 k-points) to 33 s (70 atoms, 2×2×2 k-mesh) on 16 vCPUs (AMD EPYC), summing to 25 min.", "r²SCAN DFPT permittivity and Born charges with their ground state (14 atoms, 36 k-points, further k-points of its own for the field's response): 20 s on 16 vCPUs (AMD EPYC).", "phono3py and FourPhonon, phonon Boltzmann transport with three-phonon scattering and randomly sampled four-phonon processes, after a fit of force constants to given forces (14 atoms, 630 three-phonon q-points): 5.5 min on 16 vCPUs (AMD EPYC).", "Together these used 8.4 vCPU-hours."]}}